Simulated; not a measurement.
{"material": "amorphous Nb₀.₉Nd₀.₁O₂.₄ on 4H-SiC", "family": "amorphous insulators on GaN and silicon carbide", "design": {"channel": "4H-SiC", "host": "Nb", "guest": "Nd", "share": 0.1, "nitrogen": 0}, "what": "one cell of amorphous Nb₀.₉Nd₀.₁O₂.₄", "formula": "Nb27Nd3O72", "method": "Quenched from the melt with the learned potential PET-MAD, which also gave the vibrations, and relaxed with its cell in r²SCAN (our DFT code). The gap with vibrations is from one snapshot, so its difference from the gap at rest is noisy. A gap is at Γ. It passes over one filled level for every 20 anions, and up to as many empty ones that are spread over fewer than ten atoms. Our DFT code is version 0.2.0, and VASP is version 6.6.1, in our patched build r10. PET-MAD gives forces in two ways, as the gradient of its energy and by a quicker direct prediction, which needn't agree with it. This cell was quenched with the gradient, and the glasses in the method's own check against measurements with the direct forces. The optical permittivity is from r²SCAN in VASP.", "check_against_measurements": {"summary": "Barriers for holes were compared with 18 photoemission values from three groups, mostly of simple oxides on GaN. A change of insulator within one group's values was 0.63 eV off, against 1.03 eV for predicting no change, but among the metal oxides alone it was hardly better than predicting no change. Barriers for electrons failed the same check (1.6 eV off, no better than no change), and oxynitrides, the interface's own dipole and the other properties are unchecked.", "properties": {"barrier for holes": {"bar": "missed, with an error in a change of 0.63 eV, where 0.5 was allowed and predicting no change gives 1.03", "least_change_taken_as_resolved": "0.65 eV"}}, "failed": {"barrier for electrons": "an error in a change of 1.63 eV, against a bar of 0.50 and 1.60 for predicting no change"}}, "known_limit": "Against 12 measured cases on GaN and SiC, ten of this method's conduction edges were within about 0.8 eV, as often high as low. MgO's was about 3 eV too low, and that of an oxide of Al and Ti 1.5 eV too high. So a change in the barrier for electrons between insulators was no better than predicting none. Where our DFT code holds a lanthanide's 4f shell in the core, it uses pslibrary's PAW files with an added f projector. That projector was set by agreement with VASP, so a repeat in VASP isn't wholly independent.", "caveats": ["The learned potential treated Nd as La. DFT has Nd with its 4f shell in the core, so the edges leave out any 4f levels.", "By our own rule, a cell is partly crystallised if its cations' strongest Bragg peak is over half a perfect crystal's. Glassy ones have 0.15 to 0.4 of it, and some lie between.", "The hybrid's gaps of these glasses can miss those of real films by about 2 eV either way. Silica's is 9.9 eV against a measured 8.9 (Afanas'ev and Stesmans, 2000), and MgO's barriers on GaN are 2.3 eV for holes and 0.1 for electrons, against a measured 1.2 and 2.8 (Supardan and colleagues, 2019)."], "quench_ps": 13.8, "partly_crystallised": false, "density_g_cm3": 4.081, "optical_permittivity_zz": 3.962, "gap_ev": {"r2scan": 3.6, "hse06": 4.614, "dielectric_dependent_pbe0": 5.399, "dielectric_dependent_pbe0_with_vibrations": 5.135}, "cations": {"Nb": {"anions_around": 5.37, "median_bond_angstrom": 1.944}, "Nd": {"anions_around": 6.667, "median_bond_angstrom": 2.423}}, "largest_force_left_ev_angstrom": 0.052, "structure_from_learned_potential": {"lattice_angstrom": [[11.996, 0.0, 0.0], [0.0, 11.996, 0.0], [0.0, 0.0, 11.996]], "sites_fractional": [["Nb", 0.3425, 0.3462, 0.7982], ["Nb", 0.1185, 0.7774, 0.0686], ["O", 0.9676, 0.0569, 0.6261], ["O", 0.7615, 0.6961, 0.5316], ["Nb", 0.9652, 0.3999, 0.6955], ["O", 0.4892, 0.3874, 0.7347], ["O", 0.4776, 0.0274, 0.6264], ["Nb", 0.9057, 0.698, 0.5937], ["O", 0.372, 0.7399, 0.7541], ["O", 0.6303, 0.9202, 0.4094], ["Nb", 0.3593, 0.5014, 0.4507], ["O", 0.288, 0.9068, 0.6102], ["O", 0.8185, 0.4271, 0.7069], ["O", 0.5336, 0.182, 0.4178], ["Nd", 0.2023, 0.5956, 0.7957], ["Nb", 0.506, 0.5267, 0.9421], ["O", 0.518, 0.8002, 0.5692], ["O", 0.857, 0.9707, 0.4124], ["O", 0.3972, 0.3614, 0.4927], ["O", 0.5271, 0.5202, 0.0899], ["Nb", 0.4703, 0.2998, 0.3451], ["O", 0.7574, 0.8002, 0.9919], ["O", 0.3582, 0.1957, 0.7507], ["O", 0.8475, 0.25, 0.4594], ["O", 0.1718, 0.0601, 0.7368], ["O", 0.526, 0.3014, 0.1933], ["O", 0.2256, 0.029, 0.3109], ["O", 0.6232, 0.1142, 0.9607], ["Nb", 0.6885, 0.2387, 0.4637], ["O", 0.9208, 0.2483, 0.2335], ["Nb", 0.9799, 0.2772, 0.3771], ["Nb", 0.0623, 0.3013, 0.9144], ["O", 0.7394, 0.6837, 0.2045], ["Nb", 0.3303, 0.0489, 0.6935], ["Nb", 0.3341, 0.7629, 0.5951], ["O", 0.1384, 0.296, 0.3722], ["O", 0.9834, 0.6488, 0.4412], ["O", 0.217, 0.313, 0.9025], ["O", 0.2705, 0.1257, 0.5351], ["Nd", 0.8002, 0.872, 0.8175], ["Nb", 0.9851, 0.9789, 0.4925], ["O", 0.0164, 0.3672, 0.5446], ["O", 0.4796, 0.3176, 0.9567], ["O", 0.6145, 0.9513, 0.1847], ["Nb", 0.8705, 0.3291, 0.1032], ["O", 0.0538, 0.1458, 0.9227], ["O", 0.4439, 0.1105, 0.1034], ["O", 0.8733, 0.7039, 0.7403], ["O", 0.5926, 0.6281, 0.393], ["O", 0.3697, 0.9603, 0.8155], ["Nb", 0.6089, 0.9649, 0.5636], ["O", 0.4352, 0.8717, 0.0203], ["Nb", 0.5467, 0.226, 0.0545], ["Nb", 0.7291, 0.9838, 0.3042], ["O", 0.9613, 0.8394, 0.5786], ["O", 0.8323, 0.9165, 0.1981], ["Nb", 0.4679, 0.9601, 0.1416], ["O", 0.6235, 0.5525, 0.6403], ["O", 0.3577, 0.4957, 0.8867], ["Nb", 0.2182, 0.1567, 0.3983], ["O", 0.187, 0.7734, 0.217], ["O", 0.1162, 0.9156, 0.0332], ["O", 0.1033, 0.8945, 0.4191], ["O", 0.6848, 0.2683, 0.7943], ["O", 0.4316, 0.4773, 0.3183], ["O", 0.6347, 0.3613, 0.3705], ["O", 0.3107, 0.7752, 0.427], ["Nb", 0.0241, 0.0642, 0.7823], ["O", 0.8371, 0.0769, 0.8388], ["Nb", 0.2338, 0.8668, 0.3316], ["O", 0.8757, 0.2904, 0.9394], ["O", 0.9694, 0.7232, 0.0924], ["O", 0.9694, 0.4384, 0.3523], ["O", 0.999, 0.2562, 0.7537], ["O", 0.0454, 0.1203, 0.4194], ["O", 0.7207, 0.1309, 0.3088], ["O", 0.2032, 0.5242, 0.4311], ["O", 0.0044, 0.5572, 0.6254], ["O", 0.0448, 0.4511, 0.8258], ["O", 0.3826, 0.9044, 0.2533], ["Nb", 0.456, 0.8279, 0.8641], ["Nb", 0.8235, 0.7775, 0.1241], ["Nb", 0.7519, 0.1888, 0.9013], ["O", 0.2103, 0.68, 0.6197], ["O", 0.6565, 0.3238, 0.5864], ["O", 0.7168, 0.2635, 0.0646], ["O", 0.1863, 0.6971, 0.9557], ["O", 0.5884, 0.8706, 0.8225], ["O", 0.425, 0.6077, 0.5439], ["O", 0.258, 0.4198, 0.7006], ["Nb", 0.049, 0.5147, 0.4641], ["Nb", 0.6021, 0.6688, 0.5347], ["O", 0.3361, 0.2278, 0.3125], ["O", 0.0255, 0.3576, 0.058], ["Nb", 0.6407, 0.4149, 0.7201], ["O", 0.9949, 0.9237, 0.8191], ["Nd", 0.6437, 0.5155, 0.2398], ["O", 0.5016, 0.6784, 0.9222], ["O", 0.6875, 0.0988, 0.5454], ["O", 0.7144, 0.8995, 0.6457], ["O", 0.817, 0.4587, 0.1461], ["O", 0.6393, 0.4844, 0.8692]]}, "structure_after_r2scan": {"lattice_angstrom": [[11.58, 0.394, -0.276], [0.394, 11.821, 0.026], [-0.276, 0.026, 12.188]], "sites_fractional": [["Nb", 0.3271, 0.3542, 0.8007], ["Nb", 0.0745, 0.7507, 0.0805], ["O", 0.979, 0.0628, 0.6281], ["O", 0.7711, 0.6812, 0.5433], ["Nb", 0.9678, 0.3931, 0.6961], ["O", 0.4775, 0.407, 0.7435], ["O", 0.5052, 0.0314, 0.6357], ["Nb", 0.9284, 0.699, 0.5892], ["O", 0.3848, 0.758, 0.742], ["O", 0.6512, 0.9174, 0.4183], ["Nb", 0.3811, 0.5408, 0.4317], ["O", 0.2984, 0.9265, 0.5994], ["O", 0.8149, 0.4232, 0.698], ["O", 0.5184, 0.1992, 0.4139], ["Nd", 0.152, 0.6006, 0.7926], ["Nb", 0.5025, 0.5129, 0.9281], ["O", 0.5482, 0.8084, 0.5748], ["O", 0.8683, 0.9962, 0.4081], ["O", 0.4153, 0.3987, 0.4751], ["O", 0.5209, 0.5173, 0.0743], ["Nb", 0.4608, 0.3195, 0.3202], ["O", 0.759, 0.7738, 0.9962], ["O", 0.3722, 0.2052, 0.7537], ["O", 0.839, 0.2571, 0.4598], ["O", 0.1902, 0.0709, 0.7407], ["O", 0.5161, 0.2872, 0.1781], ["O", 0.2549, 0.0362, 0.3405], ["O", 0.6175, 0.1054, 0.9449], ["Nb", 0.6721, 0.2428, 0.4621], ["O", 0.9144, 0.2476, 0.2351], ["Nb", 0.967, 0.2813, 0.3808], ["Nb", 0.0588, 0.2962, 0.9243], ["O", 0.7132, 0.694, 0.2149], ["Nb", 0.3531, 0.0581, 0.6917], ["Nb", 0.3171, 0.7685, 0.5995], ["O", 0.1326, 0.3244, 0.3902], ["O", 0.9951, 0.6389, 0.4512], ["O", 0.2174, 0.3118, 0.9105], ["O", 0.2917, 0.1568, 0.5439], ["Nd", 0.8414, 0.8543, 0.8417], ["Nb", 0.9967, 0.9881, 0.495], ["O", 0.0166, 0.3548, 0.55], ["O", 0.4695, 0.3206, 0.9473], ["O", 0.6084, 0.9616, 0.1854], ["Nb", 0.8573, 0.3229, 0.1015], ["O", 0.0676, 0.1376, 0.9301], ["O", 0.4265, 0.1045, 0.0749], ["O", 0.9391, 0.7033, 0.7424], ["O", 0.5593, 0.6048, 0.4113], ["O", 0.3971, 0.9663, 0.8132], ["Nb", 0.6389, 0.9595, 0.5751], ["O", 0.4617, 0.856, 0.0092], ["Nb", 0.5369, 0.215, 0.0407], ["Nb", 0.7283, 0.9864, 0.3069], ["O", 0.9696, 0.843, 0.5614], ["O", 0.8308, 0.9035, 0.2083], ["Nb", 0.463, 0.9548, 0.1253], ["O", 0.6236, 0.5646, 0.6668], ["O", 0.3377, 0.5071, 0.879], ["Nb", 0.228, 0.1772, 0.4091], ["O", 0.1692, 0.8088, 0.2005], ["O", 0.971, 0.855, 0.0223], ["O", 0.1107, 0.9034, 0.4113], ["O", 0.6884, 0.2514, 0.7757], ["O", 0.4225, 0.4895, 0.2866], ["O", 0.6294, 0.3661, 0.3529], ["O", 0.3151, 0.7678, 0.4213], ["Nb", 0.042, 0.0624, 0.7835], ["O", 0.8487, 0.0579, 0.8501], ["Nb", 0.2407, 0.8741, 0.326], ["O", 0.8692, 0.2806, 0.9406], ["O", 0.962, 0.6674, 0.1456], ["O", 0.95, 0.4447, 0.3634], ["O", 0.9994, 0.2495, 0.7628], ["O", 0.0601, 0.1338, 0.4236], ["O", 0.7085, 0.1364, 0.308], ["O", 0.2164, 0.5381, 0.435], ["O", 0.0236, 0.5433, 0.626], ["O", 0.029, 0.4492, 0.8356], ["O", 0.3769, 0.8958, 0.2295], ["Nb", 0.4871, 0.823, 0.8543], ["Nb", 0.817, 0.7628, 0.1351], ["Nb", 0.7515, 0.1758, 0.8955], ["O", 0.1829, 0.7111, 0.6338], ["O", 0.6363, 0.3369, 0.5782], ["O", 0.7119, 0.244, 0.0577], ["O", 0.142, 0.6768, 0.9675], ["O", 0.6249, 0.8552, 0.8161], ["O", 0.4201, 0.6266, 0.5627], ["O", 0.2196, 0.4183, 0.7058], ["Nb", 0.0652, 0.4925, 0.4682], ["Nb", 0.6059, 0.6633, 0.5474], ["O", 0.3196, 0.2527, 0.3045], ["O", 0.0173, 0.351, 0.0641], ["Nb", 0.6358, 0.4095, 0.7226], ["O", 0.0319, 0.9157, 0.8108], ["Nd", 0.6252, 0.5283, 0.2369], ["O", 0.5169, 0.6634, 0.8966], ["O", 0.6957, 0.102, 0.5416], ["O", 0.7592, 0.9035, 0.6595], ["O", 0.789, 0.4535, 0.1397], ["O", 0.6497, 0.4561, 0.876]]}, "run_times": ["r²SCAN and HSE06 on the channel's crystal in our DFT code (8 atoms): 8 s on 16 vCPUs (Intel Xeon).", "melt and quench of the insulator on the channel with PET-MAD, 10 runs (275 atoms): 1,355 to 1,868 s each on 16 vCPUs (AMD EPYC).", "r²SCAN relaxation of the stack in our DFT code, 10 runs (371 atoms): 282 to 1,020 s each on 16 vCPUs (AMD EPYC, Intel Xeon).", "melt, quench and vibrations of the glass with PET-MAD, on its energy's gradient, 6 runs (102 atoms): 2,807 to 4,243 s each on 4 vCPUs (AMD EPYC).", "r²SCAN relaxation of the glass in our DFT code, 6 runs (102 atoms): 261 to 881 s each on 16 vCPUs (AMD EPYC, Intel Xeon).", "levels of the glass in our DFT code, once with HSE06 and twice with dielectric-dependent PBE0, 6 runs (102 atoms): 268 to 531 s each on 16 vCPUs (AMD EPYC)."]}